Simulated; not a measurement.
{"formula": "Ba3LaO4", "space_group": "Pmn2_1", "property": "electric field gradients and quadrupole couplings", "method": {"name": "r²SCAN", "program": "dft", "known_error": "In our tests on 74 crystals, none a known magnet or with a U, 83 quadrupole couplings lay typically 10% from the measured ones, but small ones can be far off, and in four salts with nearly degenerate d orbitals Fe's Mössbauer splittings were mostly 1.6 to 3 times too large."}, "notes": ["The gradients are for atoms at rest. Vzz is the tensor's principal value of largest size. A coupling is the size of eQVzz/h, for the isotope's tabulated quadrupole moment Q (Stone, IAEA, INDC(NDS)-0833, 2021). A site's number counts its element's sites in the structure's order.", "The gradients are those of the magnetic state, whose order, uneven filling of the orbitals or slight distortion can give a site a gradient or an asymmetry that the structure's symmetry forbids. Where it makes a site's atoms differ, the largest is given. An NQR line leaves out the hyperfine field of that order, which would split it.", "The remaining notes are on the crystal's structure and ground state.", "Without a U, r²SCAN can turn an insulating oxide or halide with moments into a metal.", "r²SCAN can give a metal moments that are too large, or that the real one lacks, and can choose the wrong order."], "caution": "Some of these results are doubtful; see the notes after them.", "values": {"sites": {"Ba1": {"Vzz_1e21_V_per_m2": -2.62, "asymmetry": 0.84, "isotope": "137Ba", "quadrupole_coupling_size_MHz": 14.9, "highest_NQR_line_MHz": 8.3}, "Ba2": {"Vzz_1e21_V_per_m2": 5.04, "asymmetry": 0.99, "isotope": "137Ba", "quadrupole_coupling_size_MHz": 28.7, "highest_NQR_line_MHz": 16.5}, "La": {"Vzz_1e21_V_per_m2": 10.9, "asymmetry": 0.72, "Vzz_axis": "along c (towards a neighbouring O)", "isotope": "139La", "quadrupole_coupling_size_MHz": 54.2, "highest_NQR_line_MHz": 11.0}, "O1": {"Vzz_1e21_V_per_m2": 1.99, "asymmetry": 0.28, "isotope": "17O", "quadrupole_coupling_size_MHz": 1.23, "highest_NQR_line_MHz": 0.364}, "O2": {"Vzz_1e21_V_per_m2": -0.84, "asymmetry": 0.2, "isotope": "17O", "quadrupole_coupling_size_MHz": 0.519, "highest_NQR_line_MHz": 0.155}, "O3": {"Vzz_1e21_V_per_m2": 1.44, "asymmetry": 0.95, "isotope": "17O", "quadrupole_coupling_size_MHz": 0.891, "highest_NQR_line_MHz": 0.238}}}, "structure": {"cell": {"a": 9.06, "b": 7.936, "c": 5.358}, "sites": [["Ba", "2a", 0, 0.1654, 0], ["Ba", "4b", 0.2476, 0.3407, 0.4992], ["La", "2a", 0, 0.8297, 0.5084], ["O", "2a", 0, 0.1245, 0.4975], ["O", "2a", 0, 0.8366, 0.9703], ["O", "4b", 0.2287, 0.6996, 0.4976]], "relaxed_in": "r²SCAN", "starting_structure": "a calculated one from the Alexandria database"}, "ground_state": {"method": "r²SCAN", "program": "dft", "energy_above_hull_meV_per_atom": 83, "magnetic_order": "ferromagnetic", "kind_of_order_is_decided_in_this_method": false}, "notes_on_the_results": {"notes": ["At Ba1, Ba2, O1, O2 and O3, a coarser mesh of k-points may change the gradient by up to a quarter, or by 0.04 × 10²¹ V/m² where it is small.", "Where the asymmetry is near 1, Vzz's sign and axis say little.", "The remaining notes are on the crystal's structure and ground state.", "The magnetic order is undecided, since no order with opposed spins was tried."]}, "run_times": {"this_property": ["r²SCAN single point with electric field gradients, 2 runs (16 atoms, spin-polarised): 1.7 min (224 k-points) and 1.9 min (480 k-points) on 16 vCPUs (AMD EPYC)."]}}